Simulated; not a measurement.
{"material": "amorphous Zr₀.₇Si₀.₃O₁.₄₅N₀.₃₆ on GaN", "family": "amorphous insulators on GaN and silicon carbide", "design": {"channel": "GaN", "host": "Zr", "guest": "Si", "share": 0.3, "nitrogen": 0.2}, "what": "band alignment of amorphous Zr₀.₇Si₀.₃O₁.₄₅N₀.₃₆ on GaN(0001)", "method": "The line-up is the mean of 10 stacks in r²SCAN, and the insulator's edges are the median of 6 vibrating cells in dielectric-dependent PBE0. All were quenched with the learned potential PET-MAD. The channel's edges are HSE06's, with spin–orbit coupling. The code is our DFT code, but for the channel's lattice and spin–orbit shift and the permittivity, which are VASP's. The interfaces are abrupt, with no interlayer. A stack has a gap if r²SCAN gives it over 0.3 eV at its one k-point. The others are averaged in, and the barriers are unsound if they are the majority. The optical permittivity is from r²SCAN in VASP.", "check_against_measurements": {"summary": "Barriers for holes were compared with 18 photoemission values from three groups, mostly of simple oxides on GaN. A change of insulator within one group's values was 0.63 eV off, against 1.03 eV for predicting no change, but among the metal oxides alone it was hardly better than predicting no change. Barriers for electrons failed the same check (1.6 eV off, no better than no change), and oxynitrides, the interface's own dipole and the other properties are unchecked.", "properties": {"barrier for holes": {"bar": "missed, with an error in a change of 0.63 eV, where 0.5 was allowed and predicting no change gives 1.03", "least_change_taken_as_resolved": "0.65 eV"}}, "failed": {"barrier for electrons": "an error in a change of 1.63 eV, against a bar of 0.50 and 1.60 for predicting no change"}}, "known_limit": "Against 12 measured cases on GaN and SiC, ten of this method's conduction edges were within about 0.8 eV, as often high as low. MgO's was about 3 eV too low, and that of an oxide of Al and Ti 1.5 eV too high. So a change in the barrier for electrons between insulators was no better than predicting none.", "caveats": ["By our own rule, a cell is partly crystallised if its cations' strongest Bragg peak is over half a perfect crystal's. Glassy ones have 0.15 to 0.4 of it, and some lie between.", "The hybrid's gaps of these glasses can miss those of real films by about 2 eV either way. Silica's is 9.9 eV against a measured 8.9 (Afanas'ev and Stesmans, 2000), and MgO's barriers on GaN are 2.3 eV for holes and 0.1 for electrons, against a measured 1.2 and 2.8 (Supardan and colleagues, 2019)."], "against_photoemission": "This very pair wasn't compared. In the check's ZrO₂ on GaN, the insulator's conduction edge over the channel's valence edge is 0.32 eV below one group's measured value, and the barrier for holes is 0.75 eV above one group's measured value. Nitrogen moves the valence edge, and this design may miss by another amount.", "percent_of_stacks_with_a_gap": 100.0, "channel_gap_ev": 3.154, "values": {"electron_barrier_ev": 1.395, "hole_barrier_ev": 0.182, "insulator_gap_ev": 4.731, "density_g_cm3": 4.481, "optical_permittivity": 4.314}, "standard_errors_of_sampling": {"electron_barrier_ev": 0.128, "hole_barrier_ev": 0.106, "insulator_gap_ev": 0.128, "density_g_cm3": 0.064, "optical_permittivity": 0.076}, "partly_crystallised_but_counted_with_the_rest": {"stacks": "0 of 10", "cells_of_the_glass": "0 of 6"}, "definitions": "The barrier for holes is the channel's valence edge less the insulator's, and that for electrons is the insulator's conduction edge less the channel's. By our own rule, the glass's valence edge passes over one filled level for every 20 anions, which in oxides usually puts it 0.2 to 0.7 eV under the highest, and with nitrogen can put it further. Its conduction edge passes over up to as many empty levels that are spread over fewer than ten atoms.", "run_times": ["r²SCAN and HSE06 on the channel's crystal in our DFT code (4 atoms): 11 s on 16 vCPUs (Intel Xeon).", "melt, quench and vibrations of the glass with PET-MAD, 6 runs (104 atoms): 2,156 to 2,627 s each on 4 vCPUs (AMD EPYC).", "r²SCAN relaxation of the glass in our DFT code, 6 runs (104 atoms): 199 to 451 s each on 16 vCPUs (AMD EPYC, Intel Xeon).", "levels of the glass in our DFT code, once with HSE06 and twice with dielectric-dependent PBE0, 6 runs (104 atoms): 193 to 361 s each on 16 vCPUs (AMD EPYC, Intel Xeon).", "melt and quench of the insulator on the channel with PET-MAD, 10 runs (289 atoms): 654 to 1,839 s each on 16 vCPUs (AMD EPYC, Intel Xeon).", "r²SCAN relaxation of the stack in our DFT code, 10 runs (379 atoms): 376 to 595 s each on 16 vCPUs (AMD EPYC, Intel Xeon)."]}